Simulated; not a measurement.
{"formula": "Tb(SO4)(OH)", "space_group": "P2_1/c", "property": "refractive index and optical absorption", "method": {"name": "r²SCAN by independent particles, moved to HSE06's gap, without excitons, local fields, phonons or spin–orbit coupling", "program": "our DFT code", "known_error": "We have no test with 4f electrons held in the core, and in our tests on 54 other crystals with direct gaps over 1.2 eV, it missed the refractive index measured below the gap by 3% on average."}, "notes": ["The 4f electrons of Tb are held in the core, so every transition from or to them is missing, and the real crystal can absorb light below these onsets.", "The onsets share the error of HSE06's gap. In our tests on 19 crystals other than halides to which it gave over 6 eV, HSE06 missed the measured gap, mostly an edge of absorption, by 0.65 eV on average, and was usually too narrow.", "The remaining notes are on the crystal's structure and ground state.", "Tb is calculated as trivalent, with its 4f electrons held in the core, so their moment and levels are left out. Its PAW file is pslibrary's, regenerated with an added f projector that was set by agreement with VASP.", "Tb's filled 4f level can really lie above the anions' bands, and narrow the gap greatly.", "The gap in r²SCAN is usually too narrow, unless a real 4f level lies inside it."], "structure": {"cell": {"a": 7.989, "b": 10.945, "c": 11.042, "beta": 132.5}, "sites": [["Tb", "4e", 0.2109, 0.0618, 0.3723], ["Tb", "4e", 0.2777, 0.5758, 0.5895], ["H", "4e", 0.0466, 0.12, 0.8821], ["H", "4e", 0.4493, 0.5874, 0.1431], ["S", "4e", 0.1336, 0.1713, 0.6345], ["S", "4e", 0.4091, 0.691, 0.366], ["O", "4e", 0.0293, 0.5459, 0.6298], ["O", "4e", 0.0482, 0.5953, 0.9027], ["O", "4e", 0.0962, 0.1995, 0.1565], ["O", "4e", 0.125, 0.1721, 0.4973], ["O", "4e", 0.2297, 0.6277, 0.3497], ["O", "4e", 0.3189, 0.7376, 0.206], ["O", "4e", 0.3542, 0.1263, 0.7832], ["O", "4e", 0.4069, 0.1045, 0.0711], ["O", "4e", 0.4854, 0.0126, 0.3566], ["O", "4e", 0.4933, 0.7058, 0.9799]], "relaxed_in": "r²SCAN", "starting_structure": "a measured one from the Crystallography Open Database"}, "values": {"refractive_index_at_long_wavelengths": 1.7, "electronic_permittivity": 2.89, "refractive_index_at_589_nm": 1.72, "refractive_index_at_589_nm_by_polarisation": {"along b": 1.71, "nearly perpendicular to the bc plane": 1.72, "at 9° from c": 1.72}, "birefringence_at_long_wavelengths": 0.015, "birefringence_at_589_nm": 0.015, "abbe_number": 73, "onset_of_direct_absorption_at_1_per_μm_eV": 7.75, "onset_above_band_gap_eV": 0.18, "onset_of_direct_absorption_at_10_per_μm_eV": 7.99, "direct_absorption_at_589_nm_per_μm": 0, "efficiency_of_an_ideal_solar_cell_0.5_μm_thick_by_direct_absorption_percent": 0.0}, "ground_state": {"method": "r²SCAN", "program": "our DFT code", "energy_above_hull_meV_per_atom": 0, "magnetic_order_without_4f_moments": "none"}, "notes_on_the_results": {"notes": ["Every transition is moved up by 1.25 eV, which makes the least direct gap 7.57 eV, as in HSE06. That is also its band gap.", "The transition across r²SCAN's least direct gap, at Γ, is forbidden or nearly so: its Kane energy 2|p|²/m is under 0.01 eV. The first transition at that point whose mean Kane energy is 1 eV or more lies 0.67 eV higher.", "Some polarisation reaches 1 per μm at 7.73 eV, and at 7.84 eV all of them do, a spread of 0.11 eV. The first polarisation lies at 10° from a and the last at 26° from c, 83° apart.", "Up to 15 eV, the mean ε₂, smoothed by 0.1 eV, has a peak of 4.2 at 11.1 eV."]}, "run_times": {"this_property": ["Our DFT code, HSE06 single point with band energies (64 atoms, 8 k-points, bands at 4 k-points): 5.4 min on 32 vCPUs (AMD EPYC).", "Our DFT code, r²SCAN single point with independent-particle optics (64 atoms, 24 k-points, 407 bands, k·p interpolation between the k-points): 99 s on 16 vCPUs (AMD EPYC).", "Our DFT code, r²SCAN single point with independent-particle optics (64 atoms, 24 k-points, 1 k-point for the optics, 157 empty bands): 42 s on 16 vCPUs (AMD EPYC).", "Together these used 3.5 vCPU-hours."]}}